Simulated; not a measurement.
{"formula": "C10H16Br6In2P2", "space_group": "Pm", "property": "spin–orbit splittings at the band edges", "method": {"name": "r²SCAN with spin–orbit coupling", "program": "dft", "known_error": "In our tests on 11 semiconductors with no atom heavier than tellurium, r²SCAN's split-off energies were typically 5% under the measured ones (in Carrier and Wei, arXiv:cond-mat/0403409), while its gaps are usually too narrow, and its spin splittings have had only one test against measurement (Sakano et al., arXiv:1205.3005)."}, "notes": ["The bands, and so the gap, were made self-consistent with spin–orbit coupling, with no atom moved.", "Coordinates of k are in the reciprocal axes of the conventional cell.", "The remaining notes are on the crystal's structure and ground state.", "In a crystal of molecules, the gap in r²SCAN+rVV10 was typically 35 to 45% narrower than by G₀W₀ in our tests."], "structure": {"cell": {"a": 6.992, "b": 10.488, "c": 7.943, "beta": 95.79}, "sites": [["In", "1a", 0.003, 0, 0.0015], ["In", "1b", 0.1297, 0.5, 0.2879], ["C", "2c", 0.3987, 0.0662, 0.4438], ["C", "2c", 0.5323, 0.1324, 0.5509], ["C", "2c", 0.6664, 0.0672, 0.6617], ["C", "2c", 0.6953, 0.2883, 0.8861], ["C", "2c", 0.9921, 0.2383, 0.6629], ["P", "2c", 0.8328, 0.1633, 0.7986], ["H", "2c", 0.077, 0.1658, 0.6059], ["H", "2c", 0.0884, 0.3028, 0.7383], ["H", "2c", 0.2961, 0.1184, 0.3588], ["H", "2c", 0.5313, 0.2358, 0.5475], ["H", "2c", 0.5865, 0.2467, 0.9585], ["H", "2c", 0.6257, 0.3482, 0.7853], ["H", "2c", 0.793, 0.346, 0.9705], ["H", "2c", 0.9078, 0.2917, 0.5631], ["Br", "1a", 0.3536, 0, 0.9618], ["Br", "1a", 0.8874, 0, 0.2865], ["Br", "1b", 0.3269, 0.5, 0.5724], ["Br", "1b", 0.7764, 0.5, 0.3245], ["Br", "2c", 0.2128, 0.3089, 0.1166]], "relaxed_in": "r²SCAN+rVV10", "starting_structure": "a measured one from the Crystallography Open Database"}, "values": {"r²SCAN_gap_without_the_coupling_eV": 3.84, "r²SCAN_gap_with_the_coupling_eV": 3.81, "valence_top_at": "near k = (0.46, 0.14, −0.07)", "conduction_bottom_at": "near k = (0.04, 0, 0.13)", "valence_spin_splitting_meV": 17, "valence_spin_splitting_coefficient_α_eV_Å": 0.12, "conduction_spin_splitting_meV": 3}, "ground_state": {"method": "r²SCAN+rVV10", "program": "dft", "energy_above_hull_meV_per_atom": 64, "magnetic_order": "none"}, "notes_on_the_results": {"notes": ["Without the coupling, neither edge is a threefold level that lies clear of the other bands, so no split-off energy is given.", "Spins at the valence edge: the band's two branches lie 17 meV apart. The edge lies 0.109 Å⁻¹ from the zone-boundary point k = (0.5, 0, 0), where time reversal makes them meet, and 3.9 meV higher than the band there. Near that point they part by 2αk, with a linear coefficient α of 0.12 eV Å along [0 1 0], under 0.05 along [1 0 −3], and next to nothing at right angles to both. The spins keep mostly to one axis, roughly along [1 0 −1]. Their component along it makes up 91% of their squared length, with each direction of k weighted by its splitting squared. Rashba's pattern makes up 23% of the spins' squared length, with the same weights.", "Spins at the conduction edge: the band's two branches lie 3.2 meV apart. The edge lies 0.110 Å⁻¹ from Γ, where time reversal makes them meet, and 3.6 meV lower than the band there. That is more than the splitting, so the edge has been moved by something else, and no linear coefficient describes it."]}, "run_times": {"this_property": ["r²SCAN single point (36 atoms, 20 k-points): 39 s on 4 vCPUs (Intel Xeon).", "r²SCAN single point (36 atoms, 72 k-points): 23 s on 16 vCPUs (Intel Xeon).", "r²SCAN single point with band energies, 2 runs (36 atoms, 20 k-points): 16 s (bands at 15 k-points) and 69 s (bands at 57 k-points) on 16 vCPUs (Intel Xeon).", "r²SCAN+SOC single point with band energies (36 atoms, 20 k-points, with a search for the band edges over many further k-points): 3.1 min on 16 vCPUs (Intel Xeon).", "Together these used 81 vCPU-minutes."]}}